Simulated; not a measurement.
{"formula": "Sc4Rh2PtAu", "space_group": "R-3m", "property": "Bader charges", "method": {"name": "r²SCAN, with Bader's analysis of the density", "program": "our DFT code", "known_error": "In our tests on over 100 crystals, our DFT code's and VASP's mean charges of an element differed by 0.01 e in the median, and by about 0.3 e at most, in perchlorates, where our DFT code's match a calculation with all the electrons."}, "notes": ["A Bader charge is not an oxidation state: in a salt it's usually smaller, and in an alloy it also counts how the atoms share the space.", "Our own script averages the atoms' charges, and gives any maximum of the density on a bond between two like atoms of a non-metal or metalloid to those atoms.", "Electrons between the atoms, as in an electride, count as an atom's unless the density has a maximum there.", "The values leave out spin–orbit coupling."], "values": {"mean_charges_e": {"Sc": 1.62, "Rh": -1.48, "Pt": -1.91, "Au": -1.62}, "mean_basin_volumes_Å3": {"Sc": 10.3, "Rh": 23.7, "Pt": 26.1, "Au": 25.8}}, "structure": {"cell": {"a": 4.629, "c": 22.739}, "sites": [["Sc", "6c", 0, 0, 0.1228], ["Sc", "6c", 0, 0, 0.3733], ["Rh", "6c", 0, 0, 0.2509], ["Pt", "3a", 0, 0, 0], ["Au", "3b", 0, 0, 0.5]], "relaxed_in": "r²SCAN", "starting_structure": "a calculated one from the Alexandria database"}, "ground_state": {"method": "r²SCAN", "program": "our DFT code", "energy_above_hull_meV_per_atom": 44, "magnetic_order": "none"}, "run_times": {"this_property": ["Our DFT code, r²SCAN single point with Bader charges (8 atoms, 784 k-points): 25 s on 4 vCPUs (AMD EPYC)."]}}